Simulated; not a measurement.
{"subject": "Diffusion of Sn along the coincidence interface of Rh(111) with N-terminated TiN(111)", "series": ["Solutes and the host's own atoms diffusing along the coincidence interface of Rh(111) with N-terminated TiN(111), in which the moving element changes", "Diffusion of Sn along interfaces of Rh (fcc), in which the liner or cap changes"], "method": "Plane-wave PAW r²SCAN, at a cutoff of 510 eV, with no spin–orbit coupling, zero-point energy, tunnelling or entropy. The periodic cell has 187 sites and one defect, 10.7 Å from its images. Its size is fixed, as are the atoms at its second interface, 12.7 Å away through the Rh and 9.0 Å on the other side. The perfect crystal's cell has 108 sites, and meshes that are about as dense. A learned potential proposed the defect's forms and the hops between them, some of several atoms at once, from 4.5 Å into the Rh, where heights are negative, to 1.0 Å beyond the interface. The guest wasn't tried on the sites of the TiN or inside that, where it may lie lower. An optimiser of ours then relaxed on r²SCAN's forces the forms that might be lowest, and the forms and saddles of the lowest routes, aiming at 0.03 eV/Å, on 4 k-points and with a Gaussian smearing of 0.25 eV. Those runs had no spin. It passed by those of the host's hops that the potential, corrected by the case's DFT results, put about 0.3 eV or more under their route's top. For some lesser hop it found only a path that stays under the route's top, and no saddle. Hops in which atoms pass from site to site in a ring round the cell were left out. Each relaxed hop was traced from end to end, in steps that move no atom by more than about 1 Å, so a short one may have no points but its ends and its top. No frequencies were calculated. Each energy is a single point on 25 k-points, with a search for lower electronic states, extrapolated from a smearing of 0.15 eV. There the program solves a few k-points and interpolates to the rest, and the search's trials take a coarser mesh. The other methods are such single points on r²SCAN's deciding structures, on 25 k-points, scaled to their own volume of Rh: PBEsol (480 eV, lengths × 0.9943) and RPBE (480 eV, lengths × 1.0142). Lengths, charges and moments are r²SCAN's. A route is a chain of hops that carries Sn on without end, at least partly along the named direction, and its migration barrier is its highest point over that defect's lowest form. A guest and its vacancy or extra atom travel together, within about half the cell's width, so routes on which they part are left out. Each activation energy counts from the lowest state in its own cell, so where the interface binds the mover it can have a higher one than the crystal and still carry more. An activation energy adds the cost of forming that defect from the lowest state of Sn in the same cell, with the host's atoms taken from or given to the perfect crystal.", "known_errors": "In random cases without a gap, a second search, twice as hard and on another potential, changed the easiest direction's value by 0.03 eV on average (2% of the mean value), and by over 0.1 eV in 4 of 32, and the other direction's by 0.02 eV on average (1% of the mean value), and by over 0.1 eV in 3 of 32. In tests, mostly of metals' grain boundaries, a new search in a cell of about twice the area changed the easiest direction's value by 0.15 eV on average (8% of the mean value), and by over 0.1 eV in 7 of 12, and the other direction's by 0.13 eV on average (6% of the mean value), and by over 0.1 eV in 3 of 11. One ordered boundary or interface at 0 K isn't a real one, which is more disordered and has many routes.", "lab_check": "This sort missed its lab check, of activation energies along wires' interfaces. Differences between liners or caps were off by 0.39 eV, or 128% of their measured size. Real liners and caps are often amorphous, and ours are crystals.", "clean_interface": {"method": "r²SCAN", "surface_cells_of_wire_and_partner": [16, 13], "angle_between_their_shortest_lattice_vectors_deg": 13.9, "wire_strain_percent": 0, "partner_principal_strains_percent": [-0.4, -0.4], "wire_thickness_A": 12.7, "partner_thickness_A": 8.9, "wire_atoms_in_a_full_layer": 16, "wire_atoms_added_at_the_interface": 0, "wires_outer_layers": [{"atoms": 16, "spacing_from_the_partners_first_layer_A": 1.83}], "pairs_across_the_interface": {"Rh-N": {"shortest_A": 1.98, "within_2.56_A": {"pairs_per_nm2": 19.0, "mean_A": 2.12}}, "Rh-Ti": {"shortest_A": 2.86, "within_3.62_A": {"pairs_per_nm2": 33.0, "mean_A": 3.22}}}, "work_of_separation_J_m2": 2.13, "work_of_parting_one_layer_within_the_wire_J_m2": 4.41, "found_by": "learned potentials' searches over translations and the number of the wire's atoms, with the lowest forms relaxed in r²SCAN. The orientation and termination were chosen, and the interface was kept sharp."}, "in_the_perfect_crystal": [{"defect": "Sn on a site", "searched": {"PET-MAD": {"starts": 5, "forms": 1}, "r²SCAN": {"forms": 1}}, "forms": [{"form": "A", "Sn": {"neighbours_A": {"Rh": [2.73, 2.73, 2.73, 2.73, 2.73, 2.73, 2.73, 2.73, 2.73, 2.73, 2.73, 2.73]}, "next_atom_beyond_those_A": 3.8, "Voronoi_volume_A3": 14.4, "from_the_nearest_Rh_site_A": 0.0, "Bader_charge_e": 0.91}, "over_the_lowest_form_eV": {"r²SCAN": 0.0}}], "lowest_form_over_the_lowest_state_of_Sn_here_eV": {"r²SCAN": 0.0, "PBEsol": 0.0, "RPBE": 0.0}}, {"defect": "Sn in place of Rh, with one Rh vacancy", "searched": {"PET-MAD": {"starts": 20, "forms": 4, "paths": 9}, "r²SCAN": {"forms": 2, "paths": 2, "further_tops_looked_at": 1}}, "forms": [{"form": "A", "Sn": {"neighbours_A": {"Rh": [2.67, 2.67, 2.67, 2.67, 2.73, 2.73, 2.79, 2.79, 2.79, 2.79, 2.84]}, "next_atom_beyond_those_A": 3.66, "Voronoi_volume_A3": 15.8, "from_the_nearest_Rh_site_A": 0.15, "Bader_charge_e": 0.87}, "emptiest_Rh_site_before_it_was_emptied": {"neighbours_A": {"Rh": [2.69, 2.69, 2.69, 2.69, 2.69, 2.69, 2.69, 2.69, 2.69, 2.69, 2.69, 2.69]}, "next_atom_beyond_those_A": 3.8, "Voronoi_volume_A3": 13.7}, "nearest_atom_to_that_site_now_A": 2.54, "Sn_to_that_A": 2.54, "over_the_lowest_form_eV": {"r²SCAN": 0.0}}, {"form": "B", "Sn": {"neighbours_A": {"Rh": [2.72, 2.72, 2.72, 2.73, 2.73, 2.73, 2.74, 2.74, 2.74, 2.74, 2.75, 2.75]}, "next_atom_beyond_those_A": 3.79, "Voronoi_volume_A3": 14.5, "from_the_nearest_Rh_site_A": 0.01, "Bader_charge_e": 0.9}, "emptiest_Rh_site_before_it_was_emptied": {"neighbours_A": {"Rh": [2.69, 2.69, 2.69, 2.69, 2.69, 2.69, 2.69, 2.69, 2.69, 2.69, 2.69, 2.69]}, "next_atom_beyond_those_A": 3.8, "Voronoi_volume_A3": 13.7}, "nearest_atom_to_that_site_now_A": 2.61, "Sn_to_that_A": 4.64, "over_the_lowest_form_eV": {"r²SCAN": 0.31}}], "lowest_form_over_the_lowest_state_of_Sn_here_eV": {"r²SCAN": 1.5, "PBEsol": 1.69, "RPBE": 1.39}, "main_hops": [{"hop": 1, "between_forms": ["A", "A"], "atoms_that_move_A": [["Sn", 2.4]], "Sn_at_the_top": {"neighbours_A": {"Rh": [2.49, 2.49, 2.49, 2.49]}, "next_atom_beyond_those_A": 2.97, "Voronoi_volume_A3": 17.8, "Bader_charge_e": 0.93}, "top_over_its_two_ends_eV": {"r²SCAN": [0.87, 0.87]}, "top_over_the_lowest_form_eV": {"r²SCAN": 0.87}}, {"hop": 2, "between_forms": ["A", "B"], "atoms_that_move_A": [["Rh", 2.58]], "Rh_at_the_top": {"neighbours_A": {"Rh": [2.45, 2.46, 2.47, 2.48, 2.87, 2.9, 2.93, 2.94]}, "next_atom_beyond_those_A": 3.42, "Voronoi_volume_A3": 17.2, "Bader_charge_e": 0.06}, "top_over_its_two_ends_eV": {"r²SCAN": [1.92, 1.62]}, "top_over_the_lowest_form_eV": {"r²SCAN": 1.92}}], "lowest_route_in_any_direction": {"hops_in_a_repeat": 7, "repeat_A": 2.69, "highest_hop": 2, "migration_barrier_eV": {"r²SCAN": 1.92, "PBEsol": 2.06, "RPBE": 1.77}}}, {"defect": "Sn as an interstitial, or on a site beside an interstitial Rh atom", "not_calculated": "The learned potential put this defect's forms, and any routes that it found, over 1 eV above another's."}], "at_the_interface": [{"defect": "Sn on a site", "searched": {"PET-MAD": {"starts": 28, "forms": 12}, "r²SCAN": {"forms": 5}}, "forms": [{"form": "A", "Sn": {"height_A": -3.05, "neighbours_A": {"Rh": [2.7, 2.7, 2.7, 2.71, 2.71, 2.71, 2.74, 2.74, 2.74, 2.76, 2.76, 2.76]}, "next_atom_beyond_those_A": 3.82, "Voronoi_volume_A3": 14.4, "from_the_nearest_Rh_site_A": 0.07, "Bader_charge_e": 0.94}, "over_the_lowest_form_eV": {"r²SCAN": 0.0}}, {"form": "B", "Sn": {"height_A": -3.05, "neighbours_A": {"Rh": [2.67, 2.71, 2.71, 2.72, 2.73, 2.74, 2.75, 2.76, 2.76, 2.77, 2.78, 2.79]}, "next_atom_beyond_those_A": 3.67, "Voronoi_volume_A3": 14.5, "from_the_nearest_Rh_site_A": 0.06, "Bader_charge_e": 0.89}, "over_the_lowest_form_eV": {"r²SCAN": 0.08}}, {"form": "C", "Sn": {"height_A": -3.06, "neighbours_A": {"Rh": [2.64, 2.72, 2.72, 2.74, 2.75, 2.75, 2.75, 2.75, 2.75, 2.75, 2.77, 2.78]}, "next_atom_beyond_those_A": 3.72, "Voronoi_volume_A3": 14.5, "from_the_nearest_Rh_site_A": 0.04, "Bader_charge_e": 0.9}, "over_the_lowest_form_eV": {"r²SCAN": 0.08}}], "lowest_form_over_the_lowest_state_of_Sn_here_eV": {"r²SCAN": 0.0, "PBEsol": 0.0, "RPBE": 0.0}}, {"defect": "Sn in place of Rh, with one Rh vacancy", "searched": {"PET-MAD": {"starts": 292, "forms": 256, "paths": 268}, "r²SCAN": {"forms": 25, "paths": 14, "further_tops_looked_at": 2}}, "forms": [{"form": "A", "Sn": {"height_A": -2.95, "neighbours_A": {"Rh": [2.6, 2.68, 2.68, 2.71, 2.72, 2.76, 2.78, 2.79, 2.8, 2.83, 2.85]}, "next_atom_beyond_those_A": 3.6, "Voronoi_volume_A3": 15.8, "from_the_nearest_Rh_site_A": 0.14, "Bader_charge_e": 0.87}, "emptiest_Rh_site_before_it_was_emptied": {"height_A": -0.93, "neighbours_A": {"N": [2.14]}, "next_atom_beyond_those_A": 2.58, "Voronoi_volume_A3": 13.0}, "nearest_atom_to_that_site_now_A": 2.18, "Sn_to_that_A": 2.59, "over_the_lowest_form_eV": {"r²SCAN": 0.0}}, {"form": "B", "Sn": {"height_A": -2.94, "neighbours_A": {"Rh": [2.62, 2.68, 2.68, 2.73, 2.74, 2.76, 2.77, 2.77, 2.8, 2.84, 2.87]}, "next_atom_beyond_those_A": 3.63, "Voronoi_volume_A3": 15.9, "from_the_nearest_Rh_site_A": 0.23, "Bader_charge_e": 0.85}, "emptiest_Rh_site_before_it_was_emptied": {"height_A": -0.93, "neighbours_A": {"N": [2.14]}, "next_atom_beyond_those_A": 2.58, "Voronoi_volume_A3": 13.0}, "nearest_atom_to_that_site_now_A": 2.2, "Sn_to_that_A": 2.41, "over_the_lowest_form_eV": {"r²SCAN": 0.05}}, {"form": "C", "Sn": {"height_A": -2.97, "neighbours_A": {"Rh": [2.62, 2.67, 2.68, 2.72, 2.73, 2.75, 2.77, 2.8, 2.8, 2.8, 2.84]}, "next_atom_beyond_those_A": 3.59, "Voronoi_volume_A3": 15.8, "from_the_nearest_Rh_site_A": 0.17, "Bader_charge_e": 0.86}, "emptiest_Rh_site_before_it_was_emptied": {"height_A": -0.93, "neighbours_A": {"N": [2.14]}, "next_atom_beyond_those_A": 2.58, "Voronoi_volume_A3": 13.0}, "nearest_atom_to_that_site_now_A": 2.18, "Sn_to_that_A": 2.53, "over_the_lowest_form_eV": {"r²SCAN": 0.06}}, {"form": "D", "Sn": {"height_A": -0.98, "neighbours_A": {"N": [2.19, 2.79, 2.86], "Rh": [2.63, 2.63, 2.66, 2.66, 2.67, 2.8, 2.87, 2.94], "Ti": [3.09]}, "next_atom_beyond_those_A": 3.59, "Voronoi_volume_A3": 14.8, "from_the_nearest_Rh_site_A": 0.12, "Bader_charge_e": 1.16}, "emptiest_Rh_site_before_it_was_emptied": {"height_A": -0.91, "neighbours_A": {"N": [2.13, 2.68, 2.76], "Rh": [2.61, 2.64, 2.66, 2.68, 2.68, 2.7, 2.71, 2.75, 2.81], "Ti": [2.86]}, "next_atom_beyond_those_A": 3.67, "Voronoi_volume_A3": 12.9}, "nearest_atom_to_that_site_now_A": 2.18, "Sn_to_that_A": 2.59, "over_the_lowest_form_eV": {"r²SCAN": 0.6}}, {"form": "E", "Sn": {"height_A": -0.93, "neighbours_A": {"N": [2.36, 2.39, 2.89], "Rh": [2.62, 2.64, 2.65, 2.68, 2.69, 2.73, 2.89]}, "next_atom_beyond_those_A": 3.02, "Voronoi_volume_A3": 14.6, "from_the_nearest_Rh_site_A": 0.43, "Bader_charge_e": 1.21}, "emptiest_Rh_site_before_it_was_emptied": {"height_A": -0.91, "neighbours_A": {"N": [2.13, 2.68, 2.76], "Rh": [2.61, 2.64, 2.66, 2.68, 2.68, 2.7, 2.71, 2.75, 2.81], "Ti": [2.86]}, "next_atom_beyond_those_A": 3.67, "Voronoi_volume_A3": 12.9}, "nearest_atom_to_that_site_now_A": 2.21, "Sn_to_that_A": 2.26, "over_the_lowest_form_eV": {"r²SCAN": 0.68}}, {"form": "F", "Sn": {"height_A": -0.98, "neighbours_A": {"N": [2.12]}, "next_atom_beyond_those_A": 2.62, "Voronoi_volume_A3": 14.8, "from_the_nearest_Rh_site_A": 0.08, "Bader_charge_e": 1.1}, "emptiest_Rh_site_before_it_was_emptied": {"height_A": -0.86, "neighbours_A": {"N": [2.24, 2.27]}, "next_atom_beyond_those_A": 2.58, "Voronoi_volume_A3": 12.8}, "nearest_atom_to_that_site_now_A": 2.3, "Sn_to_that_A": 2.7, "over_the_lowest_form_eV": {"r²SCAN": 0.73}}, {"form": "G", "Sn": {"height_A": -1.0, "neighbours_A": {"N": [2.26, 2.63], "Rh": [2.58, 2.63, 2.64, 2.66, 2.67, 2.71, 2.73, 2.89]}, "next_atom_beyond_those_A": 3.13, "Voronoi_volume_A3": 14.2, "from_the_nearest_Rh_site_A": 0.24, "Bader_charge_e": 1.16}, "emptiest_Rh_site_before_it_was_emptied": {"height_A": -0.93, "neighbours_A": {"N": [2.0]}, "next_atom_beyond_those_A": 2.64, "Voronoi_volume_A3": 13.1}, "nearest_atom_to_that_site_now_A": 1.97, "Sn_to_that_A": 2.61, "over_the_lowest_form_eV": {"r²SCAN": 1.38}}], "lowest_form_over_the_lowest_state_of_Sn_here_eV": {"r²SCAN": 0.19, "PBEsol": 0.34, "RPBE": 0.07}, "main_hops": [{"hop": 1, "between_forms": ["G", "F"], "atoms_that_move_A": [["Sn", 2.58]], "Sn_at_the_top": {"height_A": -0.78, "neighbours_A": {"N": [2.23, 2.46, 2.62], "Rh": [2.48, 2.52, 2.54]}, "next_atom_beyond_those_A": 2.94, "Voronoi_volume_A3": 15.7, "Bader_charge_e": 1.32}, "top_over_its_two_ends_eV": {"r²SCAN": [0.57, 1.21]}, "top_over_the_lowest_form_eV": {"r²SCAN": 1.94}}, {"hop": 2, "between_forms": ["one that isn't listed", "one that isn't listed"], "atoms_that_move_A": [["Rh", 2.2]], "Rh_at_the_top": {"height_A": -1.0, "neighbours_A": {"N": [2.03]}, "next_atom_beyond_those_A": 2.47, "Voronoi_volume_A3": 16.2, "Bader_charge_e": 0.15}, "top_over_the_lowest_form_eV": {"r²SCAN": 1.97}}, {"hop": 3, "between_forms": ["one that isn't listed", "one that isn't listed"], "atoms_that_move_A": [["Rh", 2.62]], "Rh_at_the_top": {"height_A": -0.98, "neighbours_A": {"N": [2.01]}, "next_atom_beyond_those_A": 2.47, "Voronoi_volume_A3": 16.0, "Bader_charge_e": 0.25}, "top_over_the_lowest_form_eV": {"r²SCAN": 1.97}}, {"hop": 4, "between_forms": ["D", "E"], "atoms_that_move_A": [["Rh", 2.67]], "Rh_at_the_top": {"height_A": -1.03, "neighbours_A": {"N": [2.03], "Rh": [2.42, 2.53, 2.66, 2.79], "Sn": [2.63]}, "next_atom_beyond_those_A": 3.21, "Voronoi_volume_A3": 16.1, "Bader_charge_e": 0.11}, "top_over_its_two_ends_eV": {"r²SCAN": [1.41, 1.33]}, "top_over_the_lowest_form_eV": {"r²SCAN": 2.01}}], "lowest_route_along_[-101]": {"hops_in_a_repeat": 28, "repeat_A": {"[-101]": 5.37, "[1-21]": 9.31}, "highest_hop": 4, "migration_barrier_eV": {"r²SCAN": 2.01, "PBEsol": 2.42, "RPBE": 1.77}}, "lowest_route_along_[1-21]": {"hops_in_a_repeat": 28, "repeat_A": {"[-101]": 5.37, "[1-21]": 9.31}, "highest_hop": 4, "migration_barrier_eV": {"r²SCAN": 2.01, "PBEsol": 2.42, "RPBE": 1.77}}}, {"defect": "Sn as an interstitial, or on a site beside an interstitial Rh atom", "not_calculated": "The learned potential put this defect's forms, and any routes that it found, over 1 eV above another's."}], "result": {"in the perfect crystal": {"carried_in_r²SCAN_by": "Sn in place of Rh, with one Rh vacancy", "activation_energy_eV": {"r²SCAN": 3.42, "PBEsol": 3.75, "RPBE": 3.17}}, "along [-101]": {"carried_in_r²SCAN_by": "Sn in place of Rh, with one Rh vacancy", "activation_energy_eV": {"r²SCAN": 2.2, "PBEsol": 2.76, "RPBE": 1.83}}, "along [1-21]": {"carried_in_r²SCAN_by": "Sn in place of Rh, with one Rh vacancy", "activation_energy_eV": {"r²SCAN": 2.2, "PBEsol": 2.76, "RPBE": 1.83}}, "segregation_energy_eV_negative_if_bound": {"r²SCAN": -0.22, "PBEsol": -0.2, "RPBE": -0.21}, "easiest_top_over_the_lowest_state_in_the_perfect_crystal_eV": {"r²SCAN": 1.98, "PBEsol": 2.56, "RPBE": 1.63}, "easiest_direction_less_the_perfect_crystal_eV": {"r²SCAN": -1.22, "PBEsol": -0.99, "RPBE": -1.33}, "agreement": "The methods agree on the sign. In r²SCAN, PBEsol and RPBE the activation energy is lower along the interface. They span 0.34 eV, or 26% of the largest.", "with_the_segregation_energy_counted": {"about": "That difference plus the segregation energy is the change in the activation energy of the flux of Sn, while it's dilute and in equilibrium with the perfect crystal. A strongly bound one soon fills its sites, and then gains less.", "easiest_direction_less_the_perfect_crystal_eV": {"r²SCAN": -1.44, "PBEsol": -1.2, "RPBE": -1.54}, "agreement": "The methods agree on the sign. In r²SCAN, PBEsol and RPBE that flux has a lower activation energy along the interface. They span 0.34 eV, or 22% of the largest."}, "log10_rates": {"about": "The common logarithm of (kT/h) exp(−E/kT), per second, with that activation energy as E. The prefactor is assumed, and entropies and correlation are left out, so it may be off by a few powers of ten.", "at_100_C": {"easiest direction": {"r²SCAN": -16.8, "PBEsol": -24.4, "RPBE": -11.8, "spread": 12.6}, "perfect crystal": {"r²SCAN": -33.3, "PBEsol": -37.8, "RPBE": -29.9, "spread": 7.9}}, "at_400_C": {"easiest direction": {"r²SCAN": -3.3, "PBEsol": -7.5, "RPBE": -0.6, "spread": 6.9}, "perfect crystal": {"r²SCAN": -12.5, "PBEsol": -14.9, "RPBE": -10.6, "spread": 4.3}}}}, "structures": {"of": "Sn in place of Rh, with one Rh vacancy, at the interface, relaxed in r²SCAN", "cell_A": [[10.7495, 0.0, 0.0], [-5.3747, 9.3093, 0.0], [-5.3747, 3.1031, 21.6533]], "interface_at_z_A": 10.83, "symbols": "Ti Ti Ti Ti Ti Ti Ti Ti Ti Ti Ti Ti Ti N N N N N N N N N N N N N Rh Rh Rh Rh Rh Rh Rh Rh Rh Rh Rh Rh Rh Rh Rh Rh N N N N N N N N N N N N N Ti Ti Ti Ti Ti Ti Ti Ti Ti Ti Ti Ti Ti N N N N N N N N N N N N N Ti Ti Ti Ti Ti Ti Ti Ti Ti Ti Ti Ti Ti N N N N N N N N N N N N N Rh Rh Rh Rh Rh Rh Rh Rh Rh Rh Rh Rh Rh Rh Rh Rh Rh Rh Rh Rh Rh Rh Rh Rh Rh Rh Rh Rh Rh Rh Rh Rh Rh Rh Rh Rh Rh Rh Rh Rh Rh Rh Rh Rh Rh Rh Rh Rh Rh Rh Rh Rh Rh Rh Rh Rh Rh Rh Rh Rh Rh Rh Rh Rh Rh Rh Rh Rh Rh Rh Rh Rh Rh Rh Rh Rh Rh Rh Sn", "lowest_form_A": [[-1.63, 6.72, 17.83], [-3.73, 8.83, 17.93], [-4.52, 5.94, 17.79], [-5.84, 10.97, 17.79], [-6.61, 8.07, 17.83], [3.3, 5.22, 17.79], [-2.48, 3.81, 17.78], [-8.7, 10.27, 17.78], [1.26, 7.42, 17.79], [0.38, 4.55, 17.79], [5.37, 3.11, 17.78], [-0.82, 9.6, 17.79], [-2.95, 11.71, 17.83], [-3.28, 7.12, 18.84], [-5.44, 9.3, 18.84], [-6.2, 6.38, 18.72], [-7.46, 11.47, 18.85], [2.49, 8.59, 18.72], [1.65, 5.73, 18.67], [-4.15, 4.29, 18.85], [0.42, 10.74, 18.85], [-0.37, 7.92, 18.72], [-1.25, 5.03, 18.72], [3.7, 3.57, 18.72], [-2.47, 10.08, 18.84], [0.76, 2.89, 18.72], [-5.03, 3.46, 20.6], [-6.44, 5.83, 20.63], [-7.84, 8.12, 20.63], [-9.17, 10.39, 20.6], [-2.36, 3.34, 20.6], [-3.79, 5.76, 20.55], [-5.13, 8.16, 20.62], [-6.36, 10.42, 20.55], [0.4, 3.37, 20.63], [-1.06, 5.63, 20.63], [-2.45, 7.96, 20.62], [-3.61, 10.38, 20.62], [3.08, 3.44, 20.63], [1.65, 5.73, 20.65], [0.23, 7.99, 20.63], [-1.03, 10.32, 20.55], [-2.0, 2.17, 11.68], [-4.11, 4.37, 11.68], [0.39, 10.75, 11.65], [4.56, 6.45, 11.79], [3.71, 3.58, 11.76], [-2.5, 10.05, 11.69], [2.54, 8.58, 11.8], [1.66, 5.74, 11.84], [0.81, 2.88, 11.8], [-5.37, 9.32, 11.67], [-0.39, 7.91, 11.81], [-1.23, 5.09, 11.81], [-3.31, 7.22, 11.72], [-0.83, 3.41, 12.69], [-2.91, 5.56, 12.72], [7.03, 2.67, 12.57], [-4.96, 7.68, 12.75], [4.96, 4.76, 12.65], [4.15, 1.91, 12.72], [-6.99, 9.82, 12.75], [2.92, 6.92, 12.73], [2.06, 4.05, 12.71], [-4.13, 10.52, 12.75], [0.88, 9.1, 12.68], [0.01, 6.25, 12.74], [-2.07, 8.38, 12.74], [-2.48, 3.83, 14.03], [-4.53, 5.99, 14.05], [5.39, 3.12, 14.01], [-6.6, 8.13, 14.07], [3.32, 5.26, 14.08], [2.48, 2.4, 14.06], [2.07, 10.29, 14.02], [1.25, 7.42, 14.08], [0.42, 4.55, 14.08], [-5.78, 10.99, 14.06], [-0.83, 9.57, 14.06], [-1.65, 6.71, 14.08], [-3.72, 8.85, 14.07], [-1.26, 5.04, 15.26], [-3.3, 7.19, 15.29], [-4.14, 4.29, 15.23], [-5.36, 9.31, 15.3], [-6.18, 6.44, 15.26], [3.73, 3.57, 15.25], [-7.46, 11.48, 15.24], [2.5, 8.62, 15.26], [1.66, 5.74, 15.26], [0.8, 2.86, 15.26], [0.44, 10.76, 15.23], [-0.41, 7.92, 15.26], [-2.49, 10.04, 15.29], [-2.9, 5.49, 16.46], [-4.96, 7.65, 16.5], [4.97, 4.77, 16.45], [-7.04, 9.8, 16.47], [2.9, 6.93, 16.43], [2.07, 4.06, 16.43], [-3.72, 2.64, 16.46], [0.83, 9.09, 16.45], [-0.0, 6.22, 16.43], [-0.84, 3.35, 16.45], [-1.23, 11.23, 16.46], [-2.08, 8.37, 16.5], [-4.14, 10.5, 16.5], [-3.74, 8.82, 1.16], [0.28, 1.84, 1.14], [-1.08, 4.2, 1.16], [-2.41, 6.52, 1.14], [-1.04, 8.83, 1.14], [2.96, 1.81, 1.13], [1.6, 4.15, 1.14], [0.29, 6.53, 1.14], [1.67, 8.82, 1.15], [5.67, 1.83, 1.16], [4.31, 4.13, 1.15], [3.01, 6.47, 1.13], [4.35, 8.82, 1.14], [8.36, 1.84, 1.16], [7.0, 4.16, 1.16], [5.67, 6.48, 1.14], [-2.4, 8.04, 3.33], [1.63, 1.05, 3.33], [0.29, 3.38, 3.33], [-1.06, 5.71, 3.35], [0.28, 8.03, 3.32], [4.31, 1.05, 3.33], [2.96, 3.39, 3.32], [1.63, 5.71, 3.34], [2.97, 8.03, 3.34], [7.0, 1.05, 3.34], [5.65, 3.38, 3.34], [4.31, 5.71, 3.33], [-5.09, 8.04, 3.33], [-1.06, 1.05, 3.34], [-2.4, 3.38, 3.33], [-3.75, 5.71, 3.33], [-1.07, 7.26, 5.53], [-2.41, 9.58, 5.54], [1.62, 2.6, 5.53], [0.27, 4.92, 5.53], [1.61, 7.26, 5.53], [0.27, 9.58, 5.52], [4.29, 2.6, 5.51], [2.96, 4.93, 5.52], [4.31, 7.25, 5.53], [2.96, 9.59, 5.55], [7.01, 2.6, 5.52], [5.66, 4.92, 5.53], [-3.76, 7.25, 5.54], [-5.1, 9.58, 5.54], [-1.07, 2.6, 5.52], [-2.41, 4.92, 5.53], [0.26, 6.46, 7.71], [-1.12, 8.76, 7.74], [2.91, 1.83, 7.74], [1.63, 4.15, 7.71], [2.95, 6.48, 7.71], [1.59, 8.77, 7.72], [4.3, 4.22, 7.72], [5.66, 6.48, 7.75], [4.29, 8.79, 7.74], [8.37, 1.78, 7.74], [-3.73, 4.17, 7.75], [-2.42, 6.44, 7.74], [-3.76, 8.79, 7.72], [0.28, 1.79, 7.73], [-1.06, 4.11, 7.71], [1.61, 5.69, 9.87], [0.16, 7.97, 9.9], [-1.15, 10.32, 10.04], [3.05, 3.42, 9.87], [4.3, 5.79, 9.91], [2.87, 8.04, 9.9], [1.51, 10.33, 9.98], [-3.8, 5.51, 9.98], [-5.14, 8.06, 9.92], [-6.5, 10.32, 9.99], [-2.41, 3.25, 9.92], [-1.09, 5.58, 9.88], [-2.51, 7.89, 9.94], [-3.72, 10.32, 9.92], [0.34, 3.31, 9.89], [5.62, 1.89, 7.87]], "top_of_the_easiest_route_A": [[-1.63, 6.72, 17.83], [-3.73, 8.83, 17.93], [-4.52, 5.94, 17.79], [-5.84, 10.97, 17.79], [-6.61, 8.07, 17.83], [3.3, 5.22, 17.79], [-2.48, 3.81, 17.78], [-8.7, 10.27, 17.78], [1.26, 7.42, 17.79], [0.38, 4.55, 17.79], [5.37, 3.11, 17.78], [-0.82, 9.6, 17.79], [-2.95, 11.71, 17.83], [-3.28, 7.12, 18.84], [-5.44, 9.3, 18.84], [-6.2, 6.38, 18.72], [-7.46, 11.47, 18.85], [2.49, 8.59, 18.72], [1.65, 5.73, 18.67], [-4.15, 4.29, 18.85], [0.42, 10.74, 18.85], [-0.37, 7.92, 18.72], [-1.25, 5.03, 18.72], [3.7, 3.57, 18.72], [-2.47, 10.08, 18.84], [0.76, 2.89, 18.72], [-5.03, 3.46, 20.6], [-6.44, 5.83, 20.63], [-7.84, 8.12, 20.63], [-9.17, 10.39, 20.6], [-2.36, 3.34, 20.6], [-3.79, 5.76, 20.55], [-5.13, 8.16, 20.62], [-6.36, 10.42, 20.55], [0.4, 3.37, 20.63], [-1.06, 5.63, 20.63], [-2.45, 7.96, 20.62], [-3.61, 10.38, 20.62], [3.08, 3.44, 20.63], [1.65, 5.73, 20.65], [0.23, 7.99, 20.63], [-1.03, 10.32, 20.55], [-2.07, 2.16, 11.7], [-4.21, 4.29, 11.76], [0.36, 10.7, 11.74], [4.54, 6.43, 11.84], [3.64, 3.54, 11.81], [-2.56, 9.98, 11.78], [2.49, 8.56, 11.79], [1.62, 5.72, 11.84], [0.78, 2.85, 11.79], [-5.42, 9.26, 11.77], [-0.46, 7.88, 11.77], [-1.28, 5.05, 11.77], [-3.4, 7.11, 11.76], [-0.88, 3.38, 12.69], [-2.98, 5.48, 12.73], [6.98, 2.6, 12.66], [-5.0, 7.61, 12.88], [4.88, 4.72, 12.71], [4.06, 1.85, 12.74], [-7.05, 9.8, 12.74], [2.88, 6.9, 12.72], [2.0, 4.03, 12.72], [-4.18, 10.49, 12.73], [0.81, 9.03, 12.7], [-0.04, 6.22, 12.72], [-2.13, 8.31, 12.68], [-2.51, 3.81, 14.04], [-4.58, 5.95, 14.1], [5.34, 3.08, 14.06], [-6.65, 8.11, 14.1], [3.28, 5.24, 14.09], [2.44, 2.36, 14.07], [2.03, 10.26, 14.04], [1.21, 7.39, 14.08], [0.38, 4.52, 14.08], [-5.82, 10.96, 14.07], [-0.86, 9.53, 14.07], [-1.69, 6.68, 14.07], [-3.75, 8.81, 14.09], [-1.28, 5.0, 15.26], [-3.32, 7.16, 15.31], [-4.16, 4.28, 15.25], [-5.4, 9.29, 15.31], [-6.22, 6.42, 15.29], [3.69, 3.54, 15.27], [-7.48, 11.46, 15.25], [2.48, 8.6, 15.26], [1.62, 5.72, 15.26], [0.78, 2.84, 15.26], [0.41, 10.74, 15.25], [-0.44, 7.89, 15.26], [-2.53, 10.0, 15.29], [-2.91, 5.47, 16.48], [-4.97, 7.64, 16.51], [4.95, 4.76, 16.46], [-7.05, 9.79, 16.48], [2.88, 6.91, 16.44], [2.04, 4.05, 16.44], [-3.74, 2.62, 16.47], [0.8, 9.08, 16.46], [-0.02, 6.2, 16.43], [-0.86, 3.33, 16.46], [-1.25, 11.21, 16.47], [-2.09, 8.35, 16.51], [-4.15, 10.49, 16.5], [-3.71, 8.85, 1.15], [0.3, 1.88, 1.13], [-1.04, 4.22, 1.15], [-2.38, 6.54, 1.13], [-1.01, 8.86, 1.13], [2.99, 1.84, 1.13], [1.63, 4.17, 1.12], [0.33, 6.56, 1.13], [1.7, 8.86, 1.15], [5.7, 1.86, 1.15], [4.34, 4.15, 1.15], [3.04, 6.5, 1.12], [4.38, 8.85, 1.13], [8.38, 1.88, 1.15], [7.03, 4.18, 1.15], [5.7, 6.5, 1.13], [-2.35, 8.08, 3.3], [1.67, 1.1, 3.3], [0.35, 3.43, 3.32], [-1.0, 5.76, 3.33], [0.34, 8.08, 3.31], [4.36, 1.11, 3.31], [3.01, 3.43, 3.32], [1.68, 5.75, 3.32], [3.02, 8.07, 3.32], [7.05, 1.1, 3.34], [5.7, 3.43, 3.34], [4.36, 5.75, 3.31], [-5.04, 8.07, 3.3], [-1.01, 1.1, 3.31], [-2.33, 3.44, 3.35], [-3.68, 5.75, 3.31], [-1.0, 7.33, 5.52], [-2.34, 9.65, 5.47], [1.69, 2.65, 5.52], [0.35, 4.98, 5.52], [1.68, 7.32, 5.51], [0.33, 9.65, 5.51], [4.39, 2.66, 5.53], [3.04, 4.98, 5.51], [4.38, 7.31, 5.5], [3.01, 9.65, 5.49], [7.08, 2.67, 5.51], [5.73, 4.97, 5.5], [-3.67, 7.3, 5.48], [-5.04, 9.64, 5.48], [-0.99, 2.65, 5.52], [-2.33, 4.99, 5.53], [0.34, 6.55, 7.71], [-1.04, 8.91, 7.7], [3.06, 1.89, 7.74], [1.72, 4.19, 7.71], [3.03, 6.54, 7.69], [1.64, 8.87, 7.68], [5.77, 1.96, 7.69], [4.42, 4.25, 7.71], [5.76, 6.52, 7.63], [4.34, 8.87, 7.65], [8.46, 1.88, 7.7], [-3.59, 4.27, 7.74], [-2.29, 6.58, 7.72], [-3.7, 8.86, 7.56], [0.38, 1.85, 7.7], [-0.94, 4.19, 7.71], [1.7, 5.75, 9.86], [0.12, 8.11, 9.87], [-0.65, 10.73, 10.02], [3.16, 3.49, 9.87], [4.4, 5.91, 9.88], [2.85, 8.11, 9.87], [1.77, 10.46, 9.78], [5.9, 3.7, 9.93], [-3.5, 6.0, 9.94], [-6.36, 10.34, 9.98], [-2.21, 3.36, 9.89], [-0.93, 5.64, 9.88], [-2.77, 9.57, 9.8], [0.5, 3.29, 9.86], [-4.98, 8.16, 9.83]]}, "run_times": ["search for forms and paths on the learned potential PET-MAD, 15 runs (107 to 187 atoms): 3 to 3,283 s each on 8 vCPUs (AMD EPYC, Intel Xeon).", "search for forms and paths on the learned potential PET-MAD, 2 runs (186 to 188 atoms): 3,701 to 13,355 s each on 16 vCPUs (AMD EPYC).", "force constants on the learned potential PET-MAD, from which DFT's optimiser starts, 12 runs (186 to 187 atoms): 84 to 509 s each on 8 vCPUs (AMD EPYC, Intel Xeon).", "r²SCAN relaxations of forms, paths and saddles in the DFT code, 15 runs (186 to 187 atoms): 16 to 197 s each on one H100.", "r²SCAN single point, with a search for lower electronic states, in the DFT code, 19 runs (107 to 187 atoms): 36 to 130 s each on one H100.", "PBEsol stresses of the perfect crystal, for its lattice, in the DFT code (1 atoms): 6 s on 16 vCPUs (AMD EPYC).", "PBEsol single point, with a search for lower electronic states, in the DFT code, 8 runs (107 to 187 atoms): 22 to 81 s each on one H100.", "RPBE stresses of the perfect crystal, for its lattice, in the DFT code (1 atoms): 5 s on 16 vCPUs (AMD EPYC).", "RPBE single point, with a search for lower electronic states, in the DFT code, 8 runs (107 to 187 atoms): 26 to 74 s each on one H100.", "r²SCAN single point, with a search for lower electronic states, in the DFT code (186 atoms): 2,585 s on 16 vCPUs (AMD EPYC 9755).", "r²SCAN single point, with a search for lower electronic states, in the DFT code (187 atoms): 118 s on one H200.", "PBEsol single point, with a search for lower electronic states, in the DFT code, 2 runs (108 to 187 atoms): 21 to 64 s each on one H200.", "RPBE single point, with a search for lower electronic states, in the DFT code, 2 runs (108 to 187 atoms): 22 to 79 s each on one H200.", "r²SCAN relaxations of forms, paths and saddles in the DFT code, 5 runs (107 to 108 atoms): 280 to 812 s each on 8 vCPUs (AMD EPYC 9755, Intel Xeon, Intel Xeon 6975P-C)."]}